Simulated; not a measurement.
{"formula": "Y2Se3", "space_group": "C2/m", "property": "relaxed structure and formation energy", "method": {"name": "r²SCAN+rVV10", "program": "dft", "known_error": "On compounds with a large volume per atom in our tests, it missed measured formation enthalpies by 0.06 eV per atom and volumes by 1.7% on average. Its competing phases and elements may have used any of our builds. Put on one zero, their energies agreed within 0.13 meV per atom in nine of ten, but about one magnetic run in fifty ended in another state."}, "notes": ["A learned potential took the relaxation's first steps, and DFT finished it. No distortion of lower symmetry was looked for, except any that an order of spins or orbitals brings, so the crystal may be unstable against one.", "The hull is built from a list of measured and predicted phases of these elements, in the same method. Most of those were relaxed by a learned potential and then loosely by DFT, which in a few left the potential's cell as it was.", "In our tests the cohesive energies of 22 transition metals missed by 0.4 eV per atom on average, and a compound carries its elements' errors in proportion.", "A label such as Y1 counts that element's sites, in the structure's order.", "The formation energy is relative to hcp Y (ferromagnetic in r²SCAN+rVV10, unlike the real metal; the moments lower that metal by about 40 meV per Y atom) and trigonal Se.", "The gap in r²SCAN+rVV10 is typically 20 to 30% too narrow, by our tests."], "values": {"formation_energy_eV_per_atom": -2.188, "energy_above_hull_meV_per_atom": 0, "cohesive_energy_eV_per_atom": 5.55, "band_gap_eV": 1.55, "gap_is_direct": false, "least_direct_gap_eV": 2.02, "density_g_per_cm3": 4.84, "volume_Å3_per_atom": 28.45, "magnetic_order": "none", "dimensions_of_bonding": 3, "is_polar": false, "nearest_neighbours_Å": {"Y–Se": 2.84}, "neighbours": {"Y1": "6 Se (4 at 2.84 and 2 at 2.90 Å) [YSe₆ octahedron]", "Y2": "6 Se (2 at 2.84 and 4 at 2.86 Å) [YSe₆ octahedron]", "Y3": "6 Se (2 at 2.84, 2 at 2.86 and 2 at 2.88 Å) [YSe₆ octahedron]", "Se1": "4 Y (1 at 2.84, 2 at 2.86 and 1 at 2.90 Å)", "Se2": "4 Y (2 at 2.84, 1 at 2.86 and 1 at 2.88 Å)"}, "lowest_mixture_of_other_formulas": [{"formula": "Y5Se7", "space_group": "C2/m", "share_of_atoms": 0.758, "formation_energy_eV_per_atom": -2.182, "structure_is_by_analogy": true}, {"formula": "Y8Se15", "space_group": "Amm2", "share_of_atoms": 0.242, "formation_energy_eV_per_atom": -1.936, "structure_is_by_analogy": true}], "energy_above_that_mixture_meV_per_atom": -66}, "measured": ["Measured on Y2Se3 (Fddd): density 5.13 g/cm³."], "structure": {"cell": {"a": 7.066, "b": 12.226, "c": 6.989, "beta": 109.53}, "sites": [["Y", "2a", 0, 0, 0], ["Y", "2d", 0, 0.5, 0.5], ["Y", "4g", 0, 0.3316, 0], ["Se", "4i", 0.2584, 0, 0.7535], ["Se", "8j", 0.2491, 0.3364, 0.7547]], "relaxed_in": "r²SCAN+rVV10", "before_relaxation": {"source": "a calculated one from the Alexandria database", "space_group": "C2/m", "cell": {"a": 7.119, "b": 12.318, "c": 7.069, "beta": 109.51}, "sites": [["Y", "2a", 0, 0, 0], ["Y", "2d", 0, 0.5, 0.5], ["Y", "4g", 0, 0.3323, 0], ["Se", "4i", 0.2591, 0, 0.7539], ["Se", "8j", 0.2489, 0.3368, 0.756]]}}, "notes_on_the_results": {"notes": ["Through their 6 Se, Y1 and Y3 each share edges with 8 Y, and corners with 2 Y (Y–Se–Y 178°). Through its 6 Se, Y2 shares edges with 6 Y, and corners with 6 Y (Y–Se–Y 178°).", "Another structure of this formula, one from the Materials Project in space group Fddd, lies 3 meV per atom below the crystal, which counts as a tie, and has nearly the same volume.", "No moments survive from a start with parallel spins.", "The band gap is indirect, from Γ to the zone-boundary point k = (0, 1, 0). The least direct gap lies at the zone-boundary point k = (0, 1, 0). Here k is in the reciprocal axes of the conventional cell."]}, "run_times": {"relaxation_and_ground_state": ["The learned potential PET-MAD, first guess at the structure, which DFT may not use (10 atoms): 10 s on 4 vCPUs (Intel Xeon).", "r²SCAN+rVV10 single point (10 atoms, 36 k-points, spin-polarised): 16 s on 4 vCPUs (AMD EPYC).", "r²SCAN+rVV10 single point (10 atoms, 135 k-points): 9 s on 16 vCPUs (AMD EPYC).", "r²SCAN+rVV10 relaxation (10 atoms, 36 k-points, 4 steps): 7 s on 16 vCPUs (AMD EPYC).", "r²SCAN+rVV10 single point with band energies (10 atoms, 36 k-points, bands at 65 k-points): 10 s on 16 vCPUs (AMD EPYC).", "r²SCAN+rVV10 single point with band energies (10 atoms, 36 k-points, bands at 10 k-points): 10 s on 4 vCPUs (AMD EPYC).", "Together these used 9.3 vCPU-minutes."]}}